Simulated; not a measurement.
{"formula": "Mg2SeS", "space_group": "P3m1", "property": "point defect", "of": {"defect": "Se vacancy"}, "method": {"name": "HSE06 supercell at one k-point, with the atoms held where r²SCAN left them after a search in PBEsol, and corrected for its size", "program": "VASP 6.6.1, with our DFT code for the band gap and the permittivities, and pydefect 0.10.1 for the correction", "known_error": "Seven anion vacancies' levels were 0.5 eV from measured ones on average."}, "notes": ["Charges from +2 to −2 were calculated, in a supercell of 48 atoms whose images lie 10.6 Å apart. There, at one mean-value k-point, away from Γ, VASP relaxed 14 defect structures with PBEsol, and then, with r²SCAN, the best at each charge that the defect held. A relaxation stops, often at its first step in the second functional, once it is predicted to gain under 4 meV more in the first or 8 meV in the second, and that gain is counted. One that runs out of steps may have up to 50 meV left. The size correction (after Kumagai and Oba) uses a static permittivity of 6.4 to 7.0 by axis.", "Only the nearest neighbours are listed, so longer bonds may be left out.", "The remaining notes are on the crystal's structure and ground state.", "The gap in r²SCAN is typically 20 to 30% too narrow, by our tests."], "caution": "Some of these results are doubtful; see the notes after them.", "structure": {"cell": {"a": 4.123, "c": 6.64}, "sites": [["Mg", "1a", 0, 0, 0], ["Mg", "1b", "1/3", "2/3", 0.4769], ["Se", "1a", 0, 0, 0.6111], ["S", "1b", "1/3", "2/3", 0.1073]], "relaxed_in": "r²SCAN", "starting_structure": "a calculated one from the Open Quantum Materials Database"}, "values": {"host_band_gap_eV": 3.86, "stable_charges": [2, 1, 0], "transition_levels": [{"charges": "+2/+1", "above_valence_band_eV": 2.03, "below_conduction_band_eV": 1.82}, {"charges": "+1/0", "above_valence_band_eV": 2.13, "below_conduction_band_eV": 1.72}]}, "ground_state": {"method": "r²SCAN", "program": "our DFT code", "energy_above_hull_meV_per_atom": 21, "magnetic_order": "none"}, "notes_on_the_results": {"notes": ["VASP then ran HSE06 on four of the defect's structures and on the perfect cell, with the atoms held. Those are the states that were stable in r²SCAN or might become so, and the hybrid hasn't tested any other charge. The valence-band top is the perfect cell's highest level, moved by r²SCAN's step from its k-point to the true top, and the gap of 3.9 eV is HSE06's by our DFT code.", "As the Fermi level rises through the gap, the defect's charge goes from +2 to +1, then 0. (+2/+1) lies 2.03 eV above the valence-band top and 1.82 eV below the conduction-band bottom. (+1/0) lies 2.13 eV above the valence-band top and 1.72 eV below the conduction-band bottom. No negative state was found to be stable in the gap (though the crossing (0/−1) lies only 0.12 eV inside the conduction band).", "Counting from the valence-band top, the study from r²SCAN's energies, in the same gap, has (+2/+1) at 1.95 eV; (+1/0) at 2.19 eV.", "At a charge of +2, one Mg atom nearby moves 1.0 Å away from the site, and then has 3 S at 2.44 Å and 1 Se at 2.89 Å. At a charge of +1, with one unpaired electron and 67% of the atoms' spin on three Mg, three S and one Se, one Mg atom nearby moves 1.0 Å away from the site, and then has 3 S at 2.43 Å and 1 Se at 2.87 Å. At a charge of 0, its 4 nearest Mg (at first 2.54 to 2.58 Å away) move about 0.3 Å inwards.", "The charge +1 is stable by only 0.05 eV, which is within this method's error, so it may not be stable at all. HSE06 often makes so wide a gap too narrow, by a few tenths of an eV or, in the widest, by over 2 eV, so levels may lie further from one edge or both than is given, and one just inside the true gap may be missed."]}, "run_times": {"this_property": ["Our DFT code, r²SCAN single point (4 atoms, 144 k-points): 3 s on 4 vCPUs (AMD EPYC).", "Our DFT code, HSE06 single point with band energies (4 atoms, 75 k-points, bands at 1 k-point): 10 s on 16 vCPUs (AMD EPYC).", "Our DFT code, r²SCAN single point with band energies (4 atoms, 240 k-points, bands at 4 k-points): 6 s on 4 vCPUs (AMD EPYC).", "Our DFT code, r²SCAN DFPT Γ-point phonons, permittivity and Born charges with their ground state (4 atoms, 144 k-points, further k-points of its own for the field's response): 18 s on 4 vCPUs (AMD EPYC).", "pydefect, finite-size charge corrections, 17 runs: 2 to 3 s each on 4 vCPUs (AMD EPYC), summing to 49 s.", "Its runs, timed or not, include those on the perfect crystal, and the semilocal search for the defect's structures."]}}